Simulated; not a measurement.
{"material": "amorphous Si₈₄Sr₁₆ oxynitride with 57% N", "family": "silicate glasses and oxynitrides", "design": {"base": "Si", "second": "Sr", "second_percent": 16, "third": null, "third_percent": 0, "fourth": null, "fourth_percent": 0, "nitrogen": 57}, "nominal_atomic_percent": {"N": 33.56, "O": 25.32, "Si": 34.54, "Sr": 6.58}, "method": "The learned potential PET-MAD-S 1.6 cooled 6 melts of about 101 atoms (starting temperature 3400 to 4100 K) at 75 to 90 K/ps, with its pressure corrected to DFT's, to 45% of their starting temperature, and then to 300 K in a few ps. r²SCAN+rVV10 then relaxed each glass's atoms and volume at 0 K. Springs kept the hot anions from pairing. So fast a quench leaves more disorder than a real glass has, and the composition may really crystallise or unmix. VASP then calculated the cells in r²SCAN+rVV10 at one k-point, without spin. A cell counts as relaxed if no force is over 0.15 eV/Å. A learned potential proposes how the ions follow a strain or a field, and directions in which it slides are pinned. That can leave one cell's modulus a fifth too high. The moduli are Voigt's averages, an upper bound. Neighbours are counted within 1.32 times the cation's usual distance to its three nearest anions, and their means are over the cations. The mean bond length averages each kind of bond's median. The formation energy is from the elements' crystals and molecules, whose runs had their own cutoff and k-meshes, with no correction. The electrons' responses are plain r²SCAN's. The spectrum is of independent electrons on a finer mesh, with the empty bands raised by HSE06's shift. Tauc's line is fitted where α is 30,000 to 200,000 per cm, and no gap is given where it ends well below the cells' lowest transitions. The index is at 633 nm, from ε∞ in a finite field, with that spectrum's dispersion.", "check_against_measurements": {"summary": "Against measurements on dense films and bulk glasses of oxides and oxynitrides, this method's mean error, and its root-mean-square error in a change, were: density 1% low and 5% (45 cases); Young's modulus 18% low and 21% (29 cases); index 1% high and 3% (34 cases); dielectric constant κ 3% low and 37% (76 cases); Tauc gap 13% low and 23% (31 cases, and 1 with no value). Over amorphous materials of all sorts, they were 1% high and 2% for 50 bond lengths, and 1% high and 13% for 53 coordination numbers. No formation energy or thermal conductivity was compared.", "properties": {"density": {"bar": "met", "least_change_taken_as_resolved": "12%"}, "Young's modulus": {"bar": "missed, with an error in a change of 21% (23% among films), against a bar of 11% and 64% for predicting no change", "least_change_taken_as_resolved": "26%"}, "refractive index": {"bar": "missed, with an error in a change of 4.1% among films, against a bar of 3.5% and 19% for predicting no change", "least_change_taken_as_resolved": "7%"}, "dielectric constant κ": {"bar": "missed, with an error in a change of 37% (45% among films), against a bar of 15% and 90% for predicting no change", "least_change_taken_as_resolved": "57%"}, "Tauc gap": {"bar": "missed, with an error in a change of 23%, against a bar of 9% and 39% for predicting no change", "least_change_taken_as_resolved": "26%"}, "mean bond length": {"bar": "missed, with an error in a change of 2.7% among films, against a bar of 2% and 22% for predicting no change", "least_change_taken_as_resolved": "4%"}, "mean coordination number": {"bar": "missed, with an error in a change of 13% (15% among films), against a bar of 10% and 69% for predicting no change", "least_change_taken_as_resolved": "17%"}}}, "density_g_per_cm3": {"mean": 3.162, "standard_error": 0.04, "cells": 6}, "youngs_modulus_gpa": {"mean": 140.815, "standard_error": 7.68, "cells": 6}, "refractive_index": {"mean": 1.83, "standard_error": 0.008, "cells": 4}, "static_dielectric_constant": {"mean": 9.032, "standard_error": 0.151, "cells": 4}, "tauc_gap_ev": {"mean": 4.824, "standard_error": 0.131, "cells": 4}, "mean_coordination": {"mean": 4.468, "standard_error": 0.016, "cells": 6}, "mean_bond_length_angstrom": {"mean": 1.953, "standard_error": 0.009, "cells": 6}, "formation_energy_ev_per_atom": {"mean": -1.896, "standard_error": 0.016, "cells": 6}, "reuss_lower_bound_on_youngs_modulus_gpa": 133.768, "neighbours": {"N": {"Si": {"number": 2.676, "median_distance_angstrom": 1.727}, "Sr": {"number": 0.716, "median_distance_angstrom": 2.742}}, "O": {"Si": {"number": 1.903, "median_distance_angstrom": 1.654}, "Sr": {"number": 0.857, "median_distance_angstrom": 2.678}}, "Si": {"N": {"number": 2.6, "median_distance_angstrom": 1.727}, "O": {"number": 1.395, "median_distance_angstrom": 1.654}}, "Sr": {"N": {"number": 3.65, "median_distance_angstrom": 2.742}, "O": {"number": 3.3, "median_distance_angstrom": 2.678}}}, "spectrum": {"note": "Near and below the gap it includes the defect states that so fast a quench leaves.", "photon_energy_ev": [3.8, 4.3, 4.8, 5.3, 5.8, 6.3, 6.8, 7.3, 7.8], "epsilon_2": [0.001, 0.016, 0.049, 0.174, 0.376, 0.714, 1.168, 1.705, 2.168]}, "notes_on_the_results": {"remarks": ["HSE06's highest filled and lowest empty levels at Γ, which may be a defect's, lie 3.46, 4.15, 4.35, 4.16 eV apart in the cells. It puts the six levels on each side of the gap 0.92 eV further apart, on average, than r²SCAN does.", "Tauc's line is fitted to the cells' mean r²SCAN spectrum of independent electrons, raised by that much, where α is 30,000 to 200,000 cm⁻¹. α first reaches 10,000 cm⁻¹ at 4.95 eV and 100,000 cm⁻¹ at 6.25 eV.", "The cells' own indices are 1.849, 1.819, 1.838, 1.815, and those cells' mean density is 3.164 g/cm³."]}, "run_times": ["melt and quench on the learned potential PET-MAD-S 1.6 (with VASP's single points, to correct its pressure), 6 runs (100 to 102 atoms): 5,305 to 8,154 s each on 4 vCPUs (AMD EPYC).", "r²SCAN+rVV10 relaxation in VASP, 6 runs (100 to 102 atoms): 399 to 1,129 s each on 16 vCPUs (AMD EPYC).", "r²SCAN response to a field in VASP, 4 runs (100 to 102 atoms): 742 to 1,281 s each on 16 vCPUs (AMD EPYC, Intel Xeon).", "r²SCAN+rVV10 force constants in VASP, 4 runs (100 to 102 atoms): 512 to 642 s each on 16 vCPUs (AMD EPYC, Intel Xeon).", "r²SCAN+rVV10 elastic constants in VASP, 6 runs (100 to 102 atoms): 845 to 1,107 s each on 16 vCPUs (AMD EPYC, Intel Xeon).", "HSE06 levels in VASP, 4 runs (100 to 102 atoms): 105 to 164 s each on 16 vCPUs (AMD EPYC, Intel Xeon).", "r²SCAN optical spectrum in VASP, 4 runs (100 to 102 atoms): 465 to 1,091 s each on 16 vCPUs (AMD EPYC, Intel Xeon)."]}